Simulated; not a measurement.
{"subject": "A step of wet etching: the Ga–As bond of GaCl₂(H₂O)–AsH₂, attacked in water by HF, with 3 further water molecules", "context": "The cluster is a free molecule that stands for one site of GaAs, with no lattice to hold it. A metal starts with at most four neighbours here, fewer than it has in many solids, and so may react far more easily than its film. Its levels include its uptake of water, which is taken to be fast, so they aren't like for like with a nonmetal's. It can take up only the case's own few waters, which it shares with any second metal, so it may still have too few. The etchant is met in dilute HF. Clusters and etchants are crossed systematically, so this needn't be a workable etch, and one step's rate isn't a film's etch rate.", "cluster_smiles": "[OH2]->[Ga:1]([Cl])([Cl])[AsH2:2]", "etchant_smiles": "[FH:3]", "numbered_atoms": "1 is the centre, 2 leaves it, and 3 or an atom like it attacks. Protons on N, O, S and halogens are free to move, so the names are of the starting forms.", "total_charge": 0, "method": {"search": "A learned potential (OrbMol-v2), with a correction for the solvent that we fitted to DFT, searched at random for the complexes, intermediates and saddles, with protons passing directly or by way of the other molecules. It kept only paths on which the named etchant breaks the named bond, though a water may bind the centre too, and which leave the cluster's other bonds whole. So an attack by another of the molecules, on another bond or on a capping group may be faster. Most of that search ran on a quicker network that we taught to copy the potential, which then refined the lowest. A second search tried more of the waters on each metal, and other ways of sharing them and their protons, at the minima and saddles of the likelier paths, and a third did so again at those that then seemed to decide the barrier. DFT converged those that seemed clearly lower, and ωB97M-V chose among them. B3LYP-D4 binds each of a metal's ligands about 10 kJ/mol more weakly than ωB97M-V. That, and its liking for H₃O⁺, were then allowed for in choosing those forms, the paths and the side wells. All structures are closed shells, so no path by way of radicals, or of the solid's own electrons and holes, was searched.", "structures_and_vibrations": "B3LYP-D4 in PySCF, in a C-PCM continuum of water with SMD's radii (but at least 2 Å for metals), then converged the lowest candidates, followed each saddle downhill to both its ends by relaxations in short steps, and gave the vibrations, by differences of its forces. Its basis is def2-SVP on H to F, and def2-TZVP on heavier atoms without the main groups' f functions, with diffuse functions on N, chalcogens and halogens. Every structure, vibration and energy here is from DFT or beyond. ", "energies": "Final energies are single points by PySCF, in the def2-TZVPD basis with density fitting, in SMD's continuum of water at 25 °C, with SMD18's radii for Br and I and at least 2 Å for each metal. Elements past Kr have def2's scalar-relativistic core potentials, and there is no other relativity, no spin–orbit coupling and no counterpoise correction. The second continuum is C-PCM, with 1.2 times the van der Waals radii (1.32 Å for H, and at least 2.4 Å for metals) and no surface tensions. The values in a vacuum are on the same structures. There most ions with two or more negative charges don't bind their last electrons, which only the basis holds in. CCSD(T) is a composite estimate of its basis limit in a vacuum, with ωB97M-V's solvation energy added: Hartree–Fock in quadruple zeta, MP2's correlation extrapolated from triple and quadruple zeta (both by PySCF), and Psi4's DLPNO-CCSD(T) less its local MP2 in triple zeta, with its normal cut-offs, but for a tight one on pairs and looser ones on triples. The bases are jun-cc-pV(n+d)Z for H, B to F and Al to Cl, cc-pwCVnZ for the d block, and aug-cc-pwCVnZ less its highest diffuse shell for the heavier p block, with core potentials from Cu on. The d block's outer cores and the heavier p block's d shells are correlated, and other cores are frozen. On 14 small reactions of ours, the local approximation was 0.014 eV (0.6% of their mean size) from canonical CCSD(T) on average, and at most 0.04 eV (3%), and bound every complex a little too weakly.", "charges_and_bond_orders": "Charges, Wiberg's bond orders (both in intrinsic atomic orbitals) and frontier levels are ωB97M-V's in SMD. Atoms are numbered by their lines in that point's own structure, and angles are in degrees.", "free_energies": "A free energy adds to each method's energy the zero-point and thermal terms of a rigid rotor and harmonic oscillator, with Grimme's free-rotor entropy for soft modes, at 1 mol/L. Each state is the lowest arrangement that was found for it, with no symmetry number or entropy of conformers, so values are for one bond. Changes of conformer and of hydrogen bonds, the moves of protons away from an intermediate's centre or within the reactants' and products' complexes, and a metal's uptake of water are all taken to be fast.", "barriers_and_rates": "The barrier is the largest rise in free energy along the path, from the separate reactants, their complex, or any intermediate that is reached before that rise's top. B3LYP-D4, with estimated thermal terms, judges which minima off the path are so reached. But where such a minimum seemed deep enough to raise the barrier, and its way in lay within about 30 kJ/mol of that top, ωB97M-V at 25 °C settles it for all methods. Every method's barrier is along the path that is lowest by ωB97M-V, which needn't be its own lowest. Rates are Eyring's, with no tunnelling or recrossing. The continuum is that of pure water at 25 °C at every temperature, which is a rough stand-in for a hot or concentrated bath, and its own entropy is counted in the energy. Bringing molecules together costs a gas's entropy here, so a barrier from the separate reactants probably grows too fast with temperature, by roughly 15 kJ/mol in 100 K, and these rates give no reliable activation energy."}, "known_errors": "These calculations missed their check against measurements, in every method. On 31 measured rates of molecules in water, ωB97M-V's barriers are 13 kJ/mol (17%) off on average, which is over a hundredfold in rate. It orders 49 of 53 clearly different pairs of molecules' rates rightly, but its differences are about as far off as the measured ones are large. Against 19 etch rates of Si, Ge and their compounds, each taken as one site's barrier, it's 27 kJ/mol (30%) off, and orders only 16 of 21 clear pairs rightly, so it doesn't predict selectivities. Its 22 activation energies are 30 kJ/mol (51%) too low on average. No molecule tested an oxidation, fluoride's attack on Si, or any bond of Si or Ge but Si–O, and nothing tested HfO₂, ZrO₂, a low-k film or any III–V compound but AlN. For metals, ωB97M-V's barriers are 15 kJ/mol (29%) too low on average for eight exchanges on dissolved Al and Ga. Against nine etch rates of metals' oxides they are 44 (54%) too low, and order only 8 of 14 clear pairs rightly. In our own tests, three new searches in place of the one, with an earlier and less thorough way of following them up, moved 102 barriers by 4 kJ/mol (6%) on average, 13 of them by over 10, and by at most 26. Converging and vibrating the structures again in a triple-zeta basis on every atom moved 21 smaller cases' barriers by 1.2 kJ/mol (1.4%) on average, and by at most 4. The forces leave out the grid's response. Adding it, on a finer grid, moved 34 structures' free energies by 0.3 kJ/mol on average (0.4% of a typical barrier), and by at most 3.", "separate_reactants": {"about": "The zero of every level is the cluster alone at 1 mol/L, and the etchant together with its waters at 1 mol/L, each in the continuum. Its metal has taken up no more water there, so the other levels include any that it then binds.", "cluster": {"centre": "Ga2", "centre's_charge": 0.76, "centre's_neighbours": [{"atoms": "Ga2–As5", "group": "AsH₂, which leaves", "length_ang": 2.421, "bond_order": 0.99, "charge": -0.07}, {"atoms": "Ga2–O1", "group": "OH₂", "length_ang": 2.053, "bond_order": 0.36, "charge": -0.67, "hydrogen_bonds_accepted": 0, "angle_from_the_leaving_atom": 109}, {"atoms": "Ga2–Cl3", "group": "Cl", "length_ang": 2.235, "bond_order": 0.81, "charge": -0.44, "hydrogen_bonds_accepted": 0, "angle_from_the_leaving_atom": 119}, {"atoms": "Ga2–Cl4", "group": "Cl", "length_ang": 2.241, "bond_order": 0.8, "charge": -0.45, "hydrogen_bonds_accepted": 0, "angle_from_the_leaving_atom": 119}], "highest_filled_eV": -9.093, "lowest_empty_eV": 0.438}, "etchant_with_its_waters": {"molecules": "HF + 3 H₂O", "highest_filled_eV": -11.694}}, "mechanism": "binding first: the metal takes a new group, beside its waters or in place of one, and the bond breaks afterwards", "lowest_path_found": [{"point": "the reactants' complex", "molecules": "AsGaH₄OCl₂ + HF + 3 H₂O", "free_energy_at_25_C_kJ_per_mol": {"ωB97M-V": 6.6, "PBE0-D3(BJ)": -0.8, "r²SCAN-D4": 1.2, "LC-ωPBE-D3(BJ)": 2.6, "ωB97M-V in C-PCM": 5.5}, "energy_without_thermal_terms_by_ωB97M-V_kJ_per_mol": -46.0, "centre": "Ga2", "centre's_charge": 0.76, "centre's_neighbours": [{"atoms": "Ga2–As5", "group": "AsH₂, which leaves", "length_ang": 2.426, "bond_order": 0.95, "charge": -0.1}, {"atoms": "Ga2–O1", "group": "OH₂", "length_ang": 1.982, "bond_order": 0.42, "charge": -0.72, "hydrogen_bonds_accepted": 0, "angle_from_the_leaving_atom": 111}, {"atoms": "Ga2–Cl3", "group": "Cl", "length_ang": 2.247, "bond_order": 0.79, "charge": -0.45, "hydrogen_bonds_accepted": 0, "angle_from_the_leaving_atom": 116}, {"atoms": "Ga2–Cl4", "group": "Cl", "length_ang": 2.247, "bond_order": 0.79, "charge": -0.45, "hydrogen_bonds_accepted": 0, "angle_from_the_leaving_atom": 120}]}, {"point": "saddle 1", "what": "Between the two ends of its descents, Ga2–F6 forms and H14 moves from F6 to O7.", "unstable_mode_per_cm": "133i", "that_mode_mostly_changes": ["O7–H14", "F6–H14", "Ga2–F6"], "free_energy_at_25_C_kJ_per_mol": {"ωB97M-V": 28.1, "PBE0-D3(BJ)": 29.5, "r²SCAN-D4": 22.8, "LC-ωPBE-D3(BJ)": 28.5, "ωB97M-V in C-PCM": 30.6}, "energy_without_thermal_terms_by_ωB97M-V_kJ_per_mol": -21.7, "centre": "Ga2", "centre's_charge": 0.73, "centre's_neighbours": [{"atoms": "Ga2–As5", "group": "AsH₂, which leaves", "length_ang": 2.438, "bond_order": 0.95, "charge": -0.11}, {"atoms": "Ga2–O1", "group": "OH₂", "length_ang": 2.175, "bond_order": 0.3, "charge": -0.71, "hydrogen_bonds_accepted": 0, "angle_from_the_leaving_atom": 92}, {"atoms": "Ga2–Cl3", "group": "Cl", "length_ang": 2.286, "bond_order": 0.72, "charge": -0.45, "hydrogen_bonds_accepted": 1, "angle_from_the_leaving_atom": 121}, {"atoms": "Ga2–Cl4", "group": "Cl", "length_ang": 2.247, "bond_order": 0.79, "charge": -0.44, "hydrogen_bonds_accepted": 0, "angle_from_the_leaving_atom": 129}, {"atoms": "Ga2–F6", "group": "FH", "length_ang": 2.215, "bond_order": 0.24, "charge": -0.55, "hydrogen_bonds_accepted": 0, "angle_from_the_leaving_atom": 92}], "other_changing_bonds": [{"atoms": "F6–H14", "length_ang": 1.128, "bond_order": 0.42}, {"atoms": "O7–H14", "length_ang": 1.224, "bond_order": 0.4}]}, {"point": "intermediate 1", "what": "an intermediate with the bond whole, and a new group other than water on the metal", "molecules": "AsGaH₂Cl₂F⁻ + H₃O⁺ + 3 H₂O", "free_energy_at_25_C_kJ_per_mol": {"ωB97M-V": 3.7, "PBE0-D3(BJ)": -4.1, "r²SCAN-D4": -5.6, "LC-ωPBE-D3(BJ)": 2.1, "ωB97M-V in C-PCM": 4.1}, "energy_without_thermal_terms_by_ωB97M-V_kJ_per_mol": -56.4, "centre": "Ga2", "centre's_charge": 0.79, "centre's_neighbours": [{"atoms": "Ga2–As5", "group": "AsH₂, which leaves", "length_ang": 2.428, "bond_order": 0.95, "charge": -0.1}, {"atoms": "Ga2–Cl3", "group": "Cl", "length_ang": 2.248, "bond_order": 0.79, "charge": -0.45, "hydrogen_bonds_accepted": 0, "angle_from_the_leaving_atom": 121}, {"atoms": "Ga2–Cl4", "group": "Cl", "length_ang": 2.273, "bond_order": 0.73, "charge": -0.45, "hydrogen_bonds_accepted": 1, "angle_from_the_leaving_atom": 114}, {"atoms": "Ga2–F6", "group": "F", "length_ang": 1.887, "bond_order": 0.46, "charge": -0.6, "hydrogen_bonds_accepted": 1, "angle_from_the_leaving_atom": 111}]}, {"point": "saddle 2", "what": "Between the two ends of its descents, H17 moves from O8 to As5.", "unstable_mode_per_cm": "784i", "that_mode_mostly_changes": ["O8–H17", "As5–H17"], "free_energy_at_25_C_kJ_per_mol": {"ωB97M-V": 50.1, "PBE0-D3(BJ)": 37.5, "r²SCAN-D4": 33.4, "LC-ωPBE-D3(BJ)": 35.7, "ωB97M-V in C-PCM": 59.3}, "energy_without_thermal_terms_by_ωB97M-V_kJ_per_mol": -0.3, "centre": "Ga2", "centre's_charge": 0.86, "centre's_neighbours": [{"atoms": "Ga2–As5", "group": "AsH₃, which leaves", "length_ang": 2.429, "bond_order": 0.83, "charge": 0.21}, {"atoms": "Ga2–Cl3", "group": "Cl", "length_ang": 2.24, "bond_order": 0.78, "charge": -0.43, "hydrogen_bonds_accepted": 1, "angle_from_the_leaving_atom": 112}, {"atoms": "Ga2–Cl4", "group": "Cl", "length_ang": 2.222, "bond_order": 0.83, "charge": -0.43, "hydrogen_bonds_accepted": 0, "angle_from_the_leaving_atom": 117}, {"atoms": "Ga2–F6", "group": "F", "length_ang": 1.853, "bond_order": 0.5, "charge": -0.61, "hydrogen_bonds_accepted": 1, "angle_from_the_leaving_atom": 109}], "other_changing_bonds": [{"atoms": "As5–H17", "length_ang": 1.657, "bond_order": 0.68}, {"atoms": "O8–H17", "length_ang": 1.407, "bond_order": 0.26}]}, {"point": "intermediate 2", "what": "an intermediate with the bond whole, and a new group other than water on the metal", "molecules": "AsGaH₅OCl₂F + 3 H₂O", "free_energy_at_25_C_kJ_per_mol": {"ωB97M-V": 9.1, "PBE0-D3(BJ)": 15.9, "r²SCAN-D4": 5.8, "LC-ωPBE-D3(BJ)": 1.4, "ωB97M-V in C-PCM": 8.5}, "energy_without_thermal_terms_by_ωB97M-V_kJ_per_mol": -38.2, "centre": "Ga2", "centre's_charge": 0.93, "centre's_neighbours": [{"atoms": "Ga2–As5", "group": "AsH₃, which leaves", "length_ang": 2.66, "bond_order": 0.53, "charge": 0.34}, {"atoms": "Ga2–O1", "group": "OH₂", "length_ang": 2.024, "bond_order": 0.39, "charge": -0.72, "hydrogen_bonds_accepted": 0, "angle_from_the_leaving_atom": 170}, {"atoms": "Ga2–Cl3", "group": "Cl", "length_ang": 2.247, "bond_order": 0.76, "charge": -0.45, "hydrogen_bonds_accepted": 0, "angle_from_the_leaving_atom": 92}, {"atoms": "Ga2–Cl4", "group": "Cl", "length_ang": 2.242, "bond_order": 0.78, "charge": -0.44, "hydrogen_bonds_accepted": 0, "angle_from_the_leaving_atom": 92}, {"atoms": "Ga2–F6", "group": "F", "length_ang": 1.86, "bond_order": 0.48, "charge": -0.61, "hydrogen_bonds_accepted": 1, "angle_from_the_leaving_atom": 84}], "imaginary_modes_counted_as_real_per_cm": ["55i"]}, {"point": "saddle 3", "what": "Between the two ends of its descents, Ga2–As5 breaks.", "unstable_mode_per_cm": "62i", "that_mode_mostly_changes": ["Ga2–As5"], "free_energy_at_25_C_kJ_per_mol": {"ωB97M-V": 6.0, "PBE0-D3(BJ)": 15.8, "r²SCAN-D4": 5.6, "LC-ωPBE-D3(BJ)": 2.7, "ωB97M-V in C-PCM": 1.2}, "energy_without_thermal_terms_by_ωB97M-V_kJ_per_mol": -37.4, "note": "By ωB97M-V, with the thermal terms, it lies under a neighbouring minimum, and so is no barrier from that side.", "centre": "Ga2", "centre's_charge": 1.01, "centre's_neighbours": [{"atoms": "Ga2–As5", "group": "AsH₃, which leaves", "length_ang": 3.108, "bond_order": 0.26, "charge": 0.21}, {"atoms": "Ga2–O1", "group": "OH₂", "length_ang": 1.963, "bond_order": 0.44, "charge": -0.72, "hydrogen_bonds_accepted": 0, "angle_from_the_leaving_atom": 171}, {"atoms": "Ga2–Cl3", "group": "Cl", "length_ang": 2.202, "bond_order": 0.83, "charge": -0.41, "hydrogen_bonds_accepted": 0, "angle_from_the_leaving_atom": 85}, {"atoms": "Ga2–Cl4", "group": "Cl", "length_ang": 2.207, "bond_order": 0.82, "charge": -0.42, "hydrogen_bonds_accepted": 0, "angle_from_the_leaving_atom": 85}, {"atoms": "Ga2–F6", "group": "F", "length_ang": 1.83, "bond_order": 0.52, "charge": -0.6, "hydrogen_bonds_accepted": 1, "angle_from_the_leaving_atom": 78}]}, {"point": "the products' complex", "molecules": "GaH₂OCl₂F + AsH₃ + 3 H₂O", "free_energy_at_25_C_kJ_per_mol": {"ωB97M-V": -9.9, "PBE0-D3(BJ)": -3.8, "r²SCAN-D4": -12.8, "LC-ωPBE-D3(BJ)": -15.4, "ωB97M-V in C-PCM": -11.1}, "energy_without_thermal_terms_by_ωB97M-V_kJ_per_mol": -49.7, "centre": "Ga2", "centre's_charge": 1.12, "centre's_neighbours": [{"atoms": "Ga2–As5", "group": "AsH₃, which leaves", "length_ang": 4.397, "bond_order": 0, "charge": 0.12}, {"atoms": "Ga2–O1", "group": "OH₂", "length_ang": 1.903, "bond_order": 0.49, "charge": -0.73, "hydrogen_bonds_accepted": 0}, {"atoms": "Ga2–Cl3", "group": "Cl", "length_ang": 2.184, "bond_order": 0.87, "charge": -0.4, "hydrogen_bonds_accepted": 0}, {"atoms": "Ga2–Cl4", "group": "Cl", "length_ang": 2.19, "bond_order": 0.85, "charge": -0.41, "hydrogen_bonds_accepted": 0}, {"atoms": "Ga2–F6", "group": "F", "length_ang": 1.827, "bond_order": 0.54, "charge": -0.6, "hydrogen_bonds_accepted": 1}], "imaginary_modes_counted_as_real_per_cm": ["8i"]}], "barrier": {"at_25_C_kJ_per_mol": {"ωB97M-V": 50.1, "PBE0-D3(BJ)": 41.5, "r²SCAN-D4": 39.0, "LC-ωPBE-D3(BJ)": 35.7, "ωB97M-V in C-PCM": 59.3}, "range_over_the_methods_kJ_per_mol": 23.6, "that_range_as_percent_of_ωB97M-V's_barrier": 47, "by_ωB97M-V_it_runs": "from the separate reactants to saddle 2", "its_parts_by_ωB97M-V_kJ_per_mol": {"energy_in_a_vacuum": -23.8, "the_continuum": 23.5, "zero_point_energy": -2.3, "thermal_enthalpy": 0.1, "minus_T_times_entropy": 52.6}, "the_same_rise_by_the_structures'_B3LYP-D4_kJ_per_mol": 36.2}, "rates": [{"celsius": 25, "barrier_by_ωB97M-V_kJ_per_mol": 50.1, "log10_of_the_rate_per_second_with_1_mol_per_L_of_etchant": {"ωB97M-V": 4.0, "PBE0-D3(BJ)": 5.5, "r²SCAN-D4": 6.0, "LC-ωPBE-D3(BJ)": 6.5, "ωB97M-V in C-PCM": 2.4}}, {"celsius": 80, "barrier_by_ωB97M-V_kJ_per_mol": 60.3, "log10_of_the_rate_per_second_with_1_mol_per_L_of_etchant": {"ωB97M-V": 3.9, "PBE0-D3(BJ)": 5.8, "r²SCAN-D4": 6.4, "LC-ωPBE-D3(BJ)": 6.1, "ωB97M-V in C-PCM": 2.6}}], "ways_into_side_wells": [{"from": "the reactants' complex", "to": "an intermediate with the bond whole, and no new group other than water on the metal", "point": "saddle 4", "what": "Between the two ends of its descents, H14 moves from F6 to As5.", "unstable_mode_per_cm": "476i", "that_mode_mostly_changes": ["F6–H14", "As5–H14"], "free_energy_at_25_C_kJ_per_mol": {"ωB97M-V": 60.4, "PBE0-D3(BJ)": 45.4, "r²SCAN-D4": 42.3, "LC-ωPBE-D3(BJ)": 39.9, "ωB97M-V in C-PCM": 74.0}, "energy_without_thermal_terms_by_ωB97M-V_kJ_per_mol": 10.6, "centre": "Ga2", "centre's_charge": 0.83, "centre's_neighbours": [{"atoms": "Ga2–As5", "group": "AsH₃, which leaves", "length_ang": 2.431, "bond_order": 0.82, "charge": 0.22}, {"atoms": "Ga2–O1", "group": "OH₂", "length_ang": 1.946, "bond_order": 0.46, "charge": -0.73, "hydrogen_bonds_accepted": 0, "angle_from_the_leaving_atom": 105}, {"atoms": "Ga2–Cl3", "group": "Cl", "length_ang": 2.215, "bond_order": 0.84, "charge": -0.42, "hydrogen_bonds_accepted": 0, "angle_from_the_leaving_atom": 117}, {"atoms": "Ga2–Cl4", "group": "Cl", "length_ang": 2.218, "bond_order": 0.83, "charge": -0.42, "hydrogen_bonds_accepted": 0, "angle_from_the_leaving_atom": 115}], "other_changing_bonds": [{"atoms": "As5–H14", "length_ang": 1.635, "bond_order": 0.71}, {"atoms": "F6–H14", "length_ang": 1.354, "bond_order": 0.23}]}], "net_reaction": {"about": "That bond's reaction with the neutral reagent, between separate molecules in the continuum with no explicit water, each at 1 mol/L but for water, which is pure. Against eight measured equilibria, ωB97M-V's net reactions are 28 kJ/mol (109%) too favourable for the four in which HF replaces a borate's OH, and 6 (47%) off on average for the rest. Against the NBS tables (Wagman et al., J. Phys. Chem. Ref. Data 11, Suppl. 2, 1982), ωB97M-V in SMD hydrates a lone HF 14 kJ/mol (43%) too weakly, and a water 4 kJ/mol (16%) too strongly, which by itself makes the side with HF too high.", "smiles": "F + [OH2]->[Ga]([Cl])([Cl])[AsH2] >> [AsH3] + [OH2]->[Ga]([F])([Cl])[Cl]", "free_energy_at_25_C_kJ_per_mol": {"ωB97M-V": -31.0, "PBE0-D3(BJ)": -19.8, "r²SCAN-D4": -34.3, "LC-ωPBE-D3(BJ)": -33.2, "CCSD(T)": -26.1, "ωB97M-V in C-PCM": -29.4}, "energy_without_thermal_terms_by_ωB97M-V_kJ_per_mol": -20.0}, "other_saddles_or_held_points": {"about": "These are the structures' own B3LYP-D4 energies, with no thermal terms, above the reactants' complex. None is on the paths above.", "list": [{"between": ["intermediate 2", "an intermediate with the bond whole, and no new group other than water on the metal"], "is_a_saddle": true, "energy_kJ_per_mol": 56.9, "changing_bonds_ang": ["Ga–F 2.27", "F–H 1.15", "O–H 1.20"]}]}, "starts_in_the_search": 9881, "series": ["GaCl₂(H₂O) bound to an element of group V, in which what changes is the group that leaves", "GaCl₂(H₂O)–AsH₂ with each etchant"], "structures_ang": {"the separate cluster": ["O -0.804 1.261 0.125", "Ga 0.120 -0.333 -0.781", "Cl -1.582 -0.985 -2.074", "Cl 1.599 0.726 -2.089", "As 0.951 -1.825 0.935", "H -1.007 2.040 -0.424", "H -0.329 1.594 0.908", "H -0.405 -1.832 1.637", "H 1.458 -0.647 1.764"], "the reactants' complex": ["O -0.618 1.200 -0.776", "Ga -1.940 -0.254 -1.032", "Cl -3.658 0.586 0.147", "Cl -2.397 0.037 -3.213", "As -1.047 -2.370 -0.248", "F 2.939 -0.561 0.379", "O -0.186 1.615 1.842", "O 1.125 -0.789 1.943", "O 1.687 0.522 -1.792", "H 0.286 0.975 -1.176", "H -0.459 1.409 0.185", "H -0.453 -2.736 -1.602", "H -2.346 -3.125 -0.496", "H 2.166 -0.661 1.054", "H -1.002 1.691 2.363", "H 0.348 2.389 2.084", "H 0.641 0.074 1.975", "H 0.489 -1.419 1.549", "H 2.207 1.267 -2.133", "H 2.220 0.149 -1.055"], "saddle 1": ["O -1.874 0.179 1.937", "Ga 0.196 -0.230 1.410", "Cl -0.450 -2.170 0.387", "Cl 0.680 -0.624 3.568", "As 0.377 1.845 0.144", "F 2.282 -0.788 0.917", "O 2.756 -0.613 -1.380", "O 0.332 -0.664 -2.415", "O -3.053 0.844 -0.386", "H -2.380 0.399 1.105", "H -2.344 -0.563 2.351", "H 1.807 2.133 0.582", "H -0.229 2.684 1.265", "H 2.525 -0.721 -0.183", "H 1.865 -0.635 -1.854", "H 3.257 -1.386 -1.691", "H -0.093 -1.182 -1.703", "H 0.008 0.242 -2.271", "H -2.309 1.189 -0.907", "H -3.351 0.061 -0.877"], "intermediate 1": ["O 1.415 0.845 2.201", "Ga -0.020 -1.640 -1.873", "Cl 0.441 -3.321 -3.293", "Cl -0.999 -0.017 -3.128", "As -1.165 -2.074 0.223", "F 1.697 -0.914 -1.582", "O -0.543 2.176 -0.698", "O 1.802 1.275 -0.288", "O -1.289 1.021 1.700", "H 0.427 0.887 2.183", "H 1.632 -0.051 2.501", "H -2.218 -2.955 -0.438", "H -0.265 -3.249 0.587", "H 0.879 1.697 -0.510", "H -0.890 1.620 -1.421", "H -0.963 1.828 0.125", "H 1.740 1.055 0.718", "H 1.822 0.399 -0.788", "H -1.523 0.099 1.465", "H -1.979 1.319 2.314"], "saddle 2": ["O 0.173 1.231 1.954", "Ga 0.188 1.472 -2.098", "Cl 0.492 3.261 -0.785", "Cl 0.149 2.128 -4.221", "As 1.707 -0.341 -1.543", "F -1.543 0.922 -1.735", "O -0.845 -2.427 1.084", "O 1.486 -1.091 1.411", "O -2.026 0.045 0.752", "H 0.430 1.906 1.302", "H -0.678 0.876 1.603", "H 1.401 -1.463 -2.493", "H 3.068 0.087 -2.010", "H -1.936 0.363 -0.176", "H -1.221 -2.879 1.855", "H 0.686 -1.684 1.369", "H 1.680 -0.814 0.046", "H 1.108 -0.214 1.697", "H -1.377 -1.603 0.980", "H -2.942 0.226 1.009"], "intermediate 2": ["O -1.038 -0.819 -0.800", "Ga 0.399 0.602 -0.672", "Cl 1.849 -0.727 0.415", "Cl 0.543 0.754 -2.905", "As 1.966 2.724 -0.332", "F -0.837 1.593 0.302", "O -0.336 -2.962 -2.236", "O -1.247 0.713 2.820", "O -1.860 -1.648 1.582", "H -1.348 -1.165 0.091", "H 0.627 -2.977 -2.360", "H 2.292 3.132 1.081", "H 3.355 2.677 -0.917", "H -1.626 -0.868 2.145", "H -0.696 -2.929 -3.137", "H -0.779 -1.614 -1.346", "H 1.497 4.044 -0.886", "H -0.401 0.714 3.293", "H -1.052 1.130 1.951", "H -1.308 -2.375 1.910"], "saddle 3": ["O -1.248 -0.525 -0.902", "Ga 0.465 -0.737 0.034", "Cl 0.852 -2.845 -0.471", "Cl 1.668 0.848 -0.921", "As 2.905 -1.037 1.935", "F -0.260 -0.351 1.669", "O -1.128 -1.050 -3.485", "O -1.087 2.236 1.893", "O -2.271 1.846 -0.531", "H -3.233 1.841 -0.408", "H -0.261 -0.798 -3.841", "H 4.286 -1.331 1.372", "H 2.961 -2.106 3.013", "H -1.683 0.384 -0.784", "H -1.192 -2.005 -3.648", "H -1.211 -0.721 -1.887", "H 3.358 0.101 2.835", "H -0.319 2.827 1.860", "H -0.709 1.330 1.914", "H -1.893 2.091 0.353"], "the products' complex": ["O 0.238 -0.705 0.981", "Ga 0.476 -1.089 -0.868", "Cl -1.000 -2.583 -1.464", "Cl 0.498 0.749 -2.060", "As -3.346 0.983 -1.526", "F 2.152 -1.815 -0.899", "O -2.147 0.082 1.584", "O 4.000 -0.169 0.283", "O 2.068 0.843 1.896", "H 0.930 -0.053 1.370", "H -0.697 -0.397 1.244", "H -4.815 1.218 -1.853", "H -2.886 2.292 -2.154", "H 2.844 0.548 1.348", "H -2.571 0.326 0.733", "H -3.085 0.164 -2.781", "H 3.437 -0.831 -0.172", "H 4.674 -0.687 0.749", "H -2.688 -0.645 1.934", "H 1.919 1.770 1.654"], "saddle 4": ["O 0.387 0.601 -1.657", "Ga 2.086 -0.017 -0.938", "Cl 3.333 1.811 -0.839", "Cl 2.834 -1.394 -2.508", "As 1.543 -1.088 1.175", "F -1.387 -1.613 1.145", "O -0.656 2.416 -0.146", "O -1.397 -1.286 -1.480", "O -2.072 0.912 1.596", "H -0.304 -0.147 -1.644", "H -0.026 1.353 -1.102", "H 1.990 -0.182 2.284", "H 2.439 -2.278 1.354", "H -0.048 -1.451 1.266", "H -1.198 1.900 0.511", "H -1.283 2.998 -0.602", "H -1.116 -2.114 -1.898", "H -1.431 -1.479 -0.506", "H -1.836 -0.042 1.467", "H -1.858 1.103 2.521"]}, "run_times": ["search by a learned potential (OrbMol-v2) plus a model of solvation, 5 runs (11 to 20 atoms): 125 to 1,323 s each on 16 vCPUs (AMD EPYC).", "convergence of saddles, with the descents to their ends, by B3LYP-D4 in C-PCM water, in PySCF, 5 runs (20 atoms): 559 to 664 s each on 8 vCPUs (AMD EPYC).", "relaxation of the lowest candidates by B3LYP-D4 in C-PCM water, in PySCF, 4 runs (20 atoms): 349 to 443 s each on 8 vCPUs (AMD EPYC, Intel Xeon).", "vibrations by B3LYP-D4 in C-PCM water, in PySCF, 8 runs (20 atoms): 405 to 841 s each on 16 vCPUs (AMD EPYC).", "def2-TZVPD single points in PySCF, in four functionals in SMD water, and in ωB97M-V also in C-PCM and a vacuum, 15 runs (2 to 20 atoms): 11 to 829 s each on 4 vCPUs (AMD EPYC, Intel Xeon).", "search by a learned potential (OrbMol-v2) plus a model of solvation, 4 runs (2 to 9 atoms): 11 to 216 s each on 4 vCPUs (AMD EPYC).", "relaxation of the lowest candidates by B3LYP-D4 in C-PCM water, in PySCF, 9 runs (2 to 11 atoms): 12 to 179 s each on 4 vCPUs (AMD EPYC, Intel Xeon).", "vibrations by B3LYP-D4 in C-PCM water, in PySCF, 6 runs (2 to 11 atoms): 7 to 250 s each on 4 vCPUs (AMD EPYC, Intel Xeon)."]}